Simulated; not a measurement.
{"material": "amorphous Mg₀.₈Ta₀.₂O₁.₃ on Si", "family": "amorphous insulators on silicon, germanium and other cubic channels", "design": {"channel": "Si", "host": "Mg", "guest": "Ta", "share": 0.2, "nitrogen": 0}, "what": "one periodic stack of amorphous Mg₀.₈Ta₀.₂O₁.₃ and Si(001), with two interfaces", "formula": "Mg48Ta12O94Si88", "method": "A stack is periodic, with two abrupt interfaces on Si(001), and has no native oxide, interlayer, hydrogen or fixed charge. The insulator has just enough extra anions to take the electrons of the faces' cut bonds. The insulator was melted and quenched between the faces by the learned potential PET-MAD, with every mass set to 25 u, under restraints that keep the channel whole, its back bonds free of anions, the anions apart and the film unpolarised. Then r²SCAN relaxed it for up to about eight steps at one k-point, with the channel's inner planes held, and lined up the two sides by the potentials at their atoms. The insulator's edges are medians over 6 cells of the glass alone, which PET-MAD quenched and r²SCAN relaxed. They are from PBE0 with 1/ε∞ of exact exchange, in one snapshot of PET-MAD's zero-point and 300 K vibrations. The channel's edges are HSE06's at r²SCAN's lattice, with the valence edge raised as spin–orbit coupling raises r²SCAN's. The code is our DFT code, but for the channel's lattice and spin–orbit shift and the glass's ε∞, which are VASP's.", "check_against_measurements": {"summary": "This method failed its check, against internal photoemission from one group on 12 channels and photoemission from seven groups on silicon. Between channels, a change in the insulator's conduction edge over the channel's valence edge was 0.68 eV off (root mean square), where 0.5 was allowed and predicting no change gives 0.70. A change of insulator was 0.69 eV off for electrons, against 0.64, and 0.87 for holes, against 0.92. Without silica, both were about twice as far off as predicting no change. Against internal photoemission, the conduction edges of insulators other than silica lay 0.5 eV too low on silicon, on average, and 0.5 eV too high on germanium. Barriers for holes were 0.7 eV too high on average, and Al₂O₃'s and HfO₂'s on silicon 0.9 to 2.3 eV too high. Nine of the alloy channels weren't compared, SiGe among them. The channel's gap, which the barrier for electrons subtracts, is unchecked, as are the density, the permittivity and the bonds.", "properties": {}}, "caveats": ["The potential feels no long-range field, and it sets where the ions near the interface end up, and so the interface's dipole. Melting eight pairs again in r²SCAN moved their mean barriers by up to 0.7 eV, and the standard errors leave that out.", "A stack has a gap if r²SCAN gives it over 0.3 eV at its one k-point. The others are averaged in, and the mean is unsound if they are the majority.", "By our own rule, a cell is partly crystallised if its cations' strongest Bragg peak is over half a perfect crystal's. Glassy ones have 0.15 to 0.4 of it, and some lie between.", "The hybrid's gaps of these glasses can miss those of real films by about 2 eV either way. Silica's is 9.9 eV against a measured 8.9 (Afanas'ev and Stesmans, 2000)."], "against_photoemission": "This very pair wasn't compared. In the check's MgO on Si, the insulator's conduction edge over the channel's valence edge is 0.80 eV below one group's measured value, and the barrier for holes is 0.31 eV above what follows from that group's gap of the insulator. This design may miss by another amount.", "this_stack": {"electron_barrier_ev": 1.459, "hole_barrier_ev": 3.56, "r2scan_gap_at_one_k_point_ev": 0.894}, "mean_of_all_stacks": {"electron_barrier_ev": 1.52, "hole_barrier_ev": 3.501, "percent_with_a_gap": 100.0}, "partly_crystallised": false, "strongest_bragg_peak_of_the_cations": 0.239, "mean_atom_of_the_channel_faces": {"bonds_to_insulator_anions": 2.062, "bonds_to_insulator_cations": 0.188, "bonds_along_the_face": 0.0, "share_with_under_four_bonds": 0.0}, "largest_force_left_ev_angstrom": 0.197, "quench_ps": 14.1, "structure_from_learned_potential": {"lattice_angstrom": [[10.88, 0.0, 0.0], [0.0, 10.88, 0.0], [0.0, 0.0, 31.368]], "sites_fractional": [["Si", 0.9819, 0.9725, 0.4322], ["Si", 0.2819, 0.274, 0.4421], ["Si", 0.0341, 0.5283, 0.4385], ["Si", 0.2402, 0.7401, 0.4277], ["Si", 0.5362, 0.0263, 0.4336], ["Si", 0.7478, 0.2313, 0.4287], ["Si", 0.5071, 0.4698, 0.4342], ["Si", 0.7602, 0.7695, 0.4327], ["Si", 0.1339, 0.3757, 0.396], ["Si", 0.3772, 0.1271, 0.3953], ["Si", 0.1228, 0.8728, 0.387], ["Si", 0.3899, 0.621, 0.3929], ["Si", 0.6336, 0.368, 0.3867], ["Si", 0.8829, 0.1178, 0.3879], ["Si", 0.6285, 0.88, 0.3882], ["Si", 0.8784, 0.6228, 0.3942], ["Si", 0.0072, 0.2541, 0.349], ["Si", 0.2531, 0.0043, 0.3485], ["Si", 0.9958, 0.7464, 0.3463], ["Si", 0.2544, 0.5007, 0.349], ["Si", 0.4975, 0.247, 0.3469], ["Si", 0.7529, 0.0009, 0.3448], ["Si", 0.5018, 0.7509, 0.3474], ["Si", 0.755, 0.5026, 0.3474], ["Si", 0.125, 0.125, 0.3035], ["Si", 0.375, 0.375, 0.3035], ["Si", 0.125, 0.625, 0.3035], ["Si", 0.375, 0.875, 0.3035], ["Si", 0.625, 0.125, 0.3035], ["Si", 0.875, 0.375, 0.3035], ["Si", 0.625, 0.625, 0.3035], ["Si", 0.875, 0.875, 0.3035], ["Si", 0.0, 0.0, 0.2601], ["Si", 0.25, 0.25, 0.2601], ["Si", 0.0, 0.5, 0.2601], ["Si", 0.25, 0.75, 0.2601], ["Si", 0.5, 0.0, 0.2601], ["Si", 0.75, 0.25, 0.2601], ["Si", 0.5, 0.5, 0.2601], ["Si", 0.75, 0.75, 0.2601], ["Si", 0.125, 0.375, 0.2168], ["Si", 0.375, 0.125, 0.2168], ["Si", 0.125, 0.875, 0.2168], ["Si", 0.375, 0.625, 0.2168], ["Si", 0.625, 0.375, 0.2168], ["Si", 0.875, 0.125, 0.2168], ["Si", 0.625, 0.875, 0.2168], ["Si", 0.875, 0.625, 0.2168], ["Si", 0.0, 0.25, 0.1734], ["Si", 0.25, 0.0, 0.1734], ["Si", 0.0, 0.75, 0.1734], ["Si", 0.25, 0.5, 0.1734], ["Si", 0.5, 0.25, 0.1734], ["Si", 0.75, 0.0, 0.1734], ["Si", 0.5, 0.75, 0.1734], ["Si", 0.75, 0.5, 0.1734], ["Si", 0.125, 0.125, 0.1301], ["Si", 0.375, 0.375, 0.1301], ["Si", 0.125, 0.625, 0.1301], ["Si", 0.375, 0.875, 0.1301], ["Si", 0.625, 0.125, 0.1301], ["Si", 0.875, 0.375, 0.1301], ["Si", 0.625, 0.625, 0.1301], ["Si", 0.875, 0.875, 0.1301], ["Si", 0.9963, 0.0067, 0.0862], ["Si", 0.2473, 0.2505, 0.0837], ["Si", 0.0017, 0.5042, 0.0856], ["Si", 0.2484, 0.7462, 0.0833], ["Si", 0.4931, 0.009, 0.0872], ["Si", 0.7469, 0.2515, 0.0838], ["Si", 0.5035, 0.4993, 0.0855], ["Si", 0.7444, 0.7511, 0.0866], ["Si", 0.1282, 0.3851, 0.0392], ["Si", 0.3744, 0.1276, 0.0384], ["Si", 0.1101, 0.8769, 0.0425], ["Si", 0.3835, 0.6193, 0.0379], ["Si", 0.6122, 0.3674, 0.0398], ["Si", 0.877, 0.1278, 0.0383], ["Si", 0.6139, 0.8811, 0.0457], ["Si", 0.8701, 0.6267, 0.0431], ["Si", 0.9788, 0.2904, 0.9956], ["Si", 0.2494, 0.9817, 0.998], ["Si", 0.9579, 0.779, 0.9976], ["Si", 0.2823, 0.4739, 0.992], ["Si", 0.4702, 0.2459, 0.9786], ["Si", 0.7493, 0.9846, 0.0001], ["Si", 0.4733, 0.7862, 0.9975], ["Si", 0.7566, 0.4872, 0.001], ["O", 0.3904, 0.6627, 0.7204], ["Mg", 0.6099, 0.6209, 0.5217], ["Mg", 0.2087, 0.8334, 0.5926], ["O", 0.0158, 0.5133, 0.8856], ["Mg", 0.9192, 0.8464, 0.7798], ["O", 0.7918, 0.5799, 0.5429], ["O", 0.7967, 0.3193, 0.5522], ["Mg", 0.7328, 0.4774, 0.757], ["O", 0.9076, 0.471, 0.7415], ["Ta", 0.4991, 0.1314, 0.6044], ["O", 0.5449, 0.7978, 0.9519], ["Mg", 0.7084, 0.7418, 0.9328], ["Ta", 0.0261, 0.8356, 0.6683], ["Mg", 0.3141, 0.8154, 0.8538], ["Ta", 0.5039, 0.568, 0.8226], ["Mg", 0.0425, 0.1284, 0.6689], ["Mg", 0.3157, 0.6702, 0.6653], ["O", 0.0333, 0.2498, 0.5432], ["O", 0.8435, 0.1189, 0.8235], ["Mg", 0.3083, 0.338, 0.65], ["O", 0.608, 0.1289, 0.7274], ["O", 0.854, 0.9154, 0.6541], ["Mg", 0.796, 0.6908, 0.5925], ["O", 0.1923, 0.7277, 0.8872], ["O", 0.0437, 0.9744, 0.781], ["Mg", 0.0337, 0.0385, 0.9193], ["Mg", 0.2867, 0.1912, 0.7298], ["O", 0.9754, 0.3095, 0.8281], ["O", 0.0348, 0.4694, 0.5793], ["Mg", 0.2517, 0.3775, 0.8033], ["O", 0.7932, 0.4696, 0.8217], ["Mg", 0.8567, 0.5184, 0.6773], ["O", 0.5472, 0.4669, 0.7688], ["O", 0.1292, 0.4991, 0.7663], ["O", 0.6725, 0.0531, 0.9631], ["O", 0.8713, 0.8726, 0.4469], ["Mg", 0.6976, 0.0761, 0.7812], ["Mg", 0.6181, 0.0872, 0.5194], ["O", 0.8185, 0.6844, 0.8871], ["O", 0.3243, 0.0085, 0.7272], ["Mg", 0.5605, 0.6735, 0.7336], ["O", 0.4709, 0.7255, 0.8483], ["Mg", 0.98, 0.6457, 0.5398], ["O", 0.336, 0.538, 0.8125], ["O", 0.55, 0.4698, 0.8663], ["Mg", 0.2033, 0.548, 0.8885], ["Mg", 0.5974, 0.8459, 0.8277], ["O", 0.5854, 0.301, 0.9501], ["Ta", 0.5494, 0.2953, 0.738], ["Ta", 0.8195, 0.9851, 0.8663], ["Mg", 0.5155, 0.8578, 0.6151], ["Mg", 0.5009, 0.9895, 0.7102], ["O", 0.2658, 0.8081, 0.793], ["O", 0.03, 0.7424, 0.9541], ["O", 0.2803, 0.8106, 0.471], ["O", 0.7961, 0.0426, 0.5312], ["O", 0.9497, 0.6775, 0.801], ["O", 0.8631, 0.0919, 0.9115], ["O", 0.1935, 0.3815, 0.8649], ["Mg", 0.2649, 0.6423, 0.7636], ["O", 0.0625, 0.9323, 0.6175], ["O", 0.8937, 0.6787, 0.6467], ["O", 0.3708, 0.7582, 0.6139], ["Mg", 0.8151, 0.439, 0.504], ["O", 0.1852, 0.0217, 0.9523], ["O", 0.8363, 0.8655, 0.979], ["O", 0.7036, 0.7465, 0.4796], ["O", 0.5109, 0.9779, 0.481], ["Mg", 0.3005, 0.1471, 0.5412], ["Mg", 0.002, 0.7268, 0.8892], ["O", 0.0495, 0.481, 0.6794], ["Mg", 0.5345, 0.9793, 0.9261], ["Ta", 0.192, 0.9196, 0.7546], ["O", 0.9041, 0.7877, 0.7191], ["O", 0.5384, 0.0068, 0.8027], ["Mg", 0.9817, 0.4968, 0.8116], ["O", 0.6175, 0.8466, 0.7114], ["Mg", 0.454, 0.3914, 0.5241], ["O", 0.1396, 0.7366, 0.5404], ["O", 0.8895, 0.8081, 0.5585], ["O", 0.5457, 0.4885, 0.5677], ["O", 0.858, 0.3787, 0.9829], ["O", 0.6353, 0.6758, 0.7946], ["O", 0.9672, 0.9043, 0.8758], ["Mg", 0.2116, 0.7369, 0.9497], ["O", 0.5815, 0.4886, 0.4787], ["Ta", 0.9322, 0.321, 0.5879], ["O", 0.4905, 0.2088, 0.5405], ["O", 0.6647, 0.7635, 0.6264], ["O", 0.0323, 0.0169, 0.4787], ["O", 0.8272, 0.2847, 0.4683], ["O", 0.1426, 0.7226, 0.6435], ["Mg", 0.5187, 0.3118, 0.8922], ["O", 0.241, 0.5559, 0.9509], ["O", 0.1459, 0.6301, 0.4462], ["O", 0.4877, 0.0133, 0.6483], ["O", 0.6624, 0.2171, 0.8716], ["Mg", 0.0084, 0.634, 0.7419], ["O", 0.0432, 0.2709, 0.9479], ["O", 0.6868, 0.2702, 0.787], ["O", 0.3417, 0.2064, 0.6052], ["O", 0.167, 0.2626, 0.6833], ["Mg", 0.1414, 0.3939, 0.5263], ["O", 0.6788, 0.3649, 0.7063], ["Ta", 0.0419, 0.3217, 0.8873], ["O", 0.1373, 0.763, 0.7263], ["O", 0.9269, 0.1734, 0.6213], ["O", 0.2717, 0.9698, 0.5453], ["Mg", 0.7891, 0.6561, 0.8277], ["O", 0.2469, 0.0542, 0.8037], ["O", 0.398, 0.3719, 0.4495], ["Mg", 0.7374, 0.2109, 0.9332], ["Mg", 0.8067, 0.8743, 0.5106], ["Mg", 0.0711, 0.1365, 0.811], ["Mg", 0.3997, 0.5876, 0.5837], ["Ta", 0.4008, 0.0973, 0.8238], ["Mg", 0.281, 0.6562, 0.5117], ["Mg", 0.6694, 0.3912, 0.5935], ["O", 0.6711, 0.9113, 0.8861], ["Ta", 0.0513, 0.3591, 0.7236], ["Mg", 0.4227, 0.8833, 0.5234], ["O", 0.2958, 0.4864, 0.5319], ["O", 0.7177, 0.6189, 0.7057], ["Mg", 0.8949, 0.9701, 0.5926], ["Ta", 0.7518, 0.7805, 0.6799], ["O", 0.1483, 0.2602, 0.7664], ["O", 0.0927, 0.9758, 0.6984], ["O", 0.3854, 0.2215, 0.865], ["O", 0.1085, 0.1542, 0.8769], ["O", 0.4495, 0.707, 0.5314], ["O", 0.9316, 0.2414, 0.7065], ["Mg", 0.7736, 0.2509, 0.669], ["O", 0.8519, 0.3395, 0.8962], ["O", 0.4303, 0.13, 0.9466], ["O", 0.8205, 0.4022, 0.631], ["O", 0.361, 0.3552, 0.9729], ["O", 0.385, 0.9798, 0.8739], ["Ta", 0.7841, 0.2925, 0.837], ["O", 0.63, 0.2296, 0.6228], ["O", 0.4098, 0.2359, 0.7802], ["O", 0.7303, 0.5676, 0.9578], ["O", 0.2969, 0.5097, 0.632], ["Mg", 0.9185, 0.1554, 0.5064], ["Mg", 0.8403, 0.5169, 0.9105], ["Mg", 0.2883, 0.1153, 0.9085], ["O", 0.6421, 0.1339, 0.4478], ["Mg", 0.1202, 0.5485, 0.6277], ["O", 0.9946, 0.4962, 0.4881], ["O", 0.2385, 0.2453, 0.4905], ["O", 0.3354, 0.8553, 0.9819], ["Mg", 0.1513, 0.8966, 0.5079], ["O", 0.4194, 0.2929, 0.6983], ["O", 0.5384, 0.9866, 0.5685], ["O", 0.7712, 0.903, 0.8089]]}, "structure_after_r2scan": {"lattice_angstrom": [[10.88, 0.0, 0.0], [0.0, 10.88, 0.0], [0.0, 0.0, 31.368]], "sites_fractional": [["Si", 0.9797, 0.9692, 0.4328], ["Si", 0.2838, 0.2774, 0.4424], ["Si", 0.0312, 0.5281, 0.4386], ["Si", 0.2389, 0.7375, 0.4284], ["Si", 0.533, 0.0247, 0.4329], ["Si", 0.7445, 0.2268, 0.4283], ["Si", 0.5121, 0.4666, 0.4347], ["Si", 0.7576, 0.7684, 0.433], ["Si", 0.1343, 0.3772, 0.3967], ["Si", 0.3759, 0.128, 0.3955], ["Si", 0.1228, 0.8712, 0.3876], ["Si", 0.3916, 0.6198, 0.3944], ["Si", 0.6326, 0.3647, 0.386], ["Si", 0.8827, 0.1154, 0.3883], ["Si", 0.6276, 0.8792, 0.3883], ["Si", 0.8762, 0.6221, 0.3946], ["Si", 0.0072, 0.2533, 0.3492], ["Si", 0.252, 0.0038, 0.3484], ["Si", 0.9949, 0.746, 0.3465], ["Si", 0.2552, 0.5014, 0.3493], ["Si", 0.496, 0.2457, 0.3463], ["Si", 0.7524, 0.9998, 0.3447], ["Si", 0.5011, 0.7497, 0.3474], ["Si", 0.754, 0.5014, 0.3472], ["Si", 0.125, 0.125, 0.3035], ["Si", 0.375, 0.375, 0.3035], ["Si", 0.125, 0.625, 0.3035], ["Si", 0.375, 0.875, 0.3035], ["Si", 0.625, 0.125, 0.3035], ["Si", 0.875, 0.375, 0.3035], ["Si", 0.625, 0.625, 0.3035], ["Si", 0.875, 0.875, 0.3035], ["Si", 0.0, 0.0, 0.2601], ["Si", 0.25, 0.25, 0.2601], ["Si", 0.0, 0.5, 0.2601], ["Si", 0.25, 0.75, 0.2601], ["Si", 0.5, 0.0, 0.2601], ["Si", 0.75, 0.25, 0.2601], ["Si", 0.5, 0.5, 0.2601], ["Si", 0.75, 0.75, 0.2601], ["Si", 0.125, 0.375, 0.2168], ["Si", 0.375, 0.125, 0.2168], ["Si", 0.125, 0.875, 0.2168], ["Si", 0.375, 0.625, 0.2168], ["Si", 0.625, 0.375, 0.2168], ["Si", 0.875, 0.125, 0.2168], ["Si", 0.625, 0.875, 0.2168], ["Si", 0.875, 0.625, 0.2168], ["Si", 0.0, 0.25, 0.1734], ["Si", 0.25, 0.0, 0.1734], ["Si", 0.0, 0.75, 0.1734], ["Si", 0.25, 0.5, 0.1734], ["Si", 0.5, 0.25, 0.1734], ["Si", 0.75, 0.0, 0.1734], ["Si", 0.5, 0.75, 0.1734], ["Si", 0.75, 0.5, 0.1734], ["Si", 0.125, 0.125, 0.1301], ["Si", 0.375, 0.375, 0.1301], ["Si", 0.125, 0.625, 0.1301], ["Si", 0.375, 0.875, 0.1301], ["Si", 0.625, 0.125, 0.1301], ["Si", 0.875, 0.375, 0.1301], ["Si", 0.625, 0.625, 0.1301], ["Si", 0.875, 0.875, 0.1301], ["Si", 0.994, 0.0079, 0.0865], ["Si", 0.2482, 0.2488, 0.0839], ["Si", 0.0013, 0.5039, 0.0861], ["Si", 0.2487, 0.7452, 0.0848], ["Si", 0.4926, 0.008, 0.0874], ["Si", 0.7445, 0.2541, 0.0855], ["Si", 0.5054, 0.4969, 0.0867], ["Si", 0.7438, 0.7514, 0.0878], ["Si", 0.1258, 0.3821, 0.0399], ["Si", 0.3733, 0.1229, 0.0383], ["Si", 0.1089, 0.8721, 0.0454], ["Si", 0.3817, 0.6154, 0.0409], ["Si", 0.6068, 0.3604, 0.0407], ["Si", 0.8685, 0.1304, 0.0398], ["Si", 0.6109, 0.8762, 0.0469], ["Si", 0.8673, 0.6264, 0.0448], ["Si", 0.9694, 0.2913, 0.9981], ["Si", 0.2466, 0.9755, 0.0016], ["Si", 0.958, 0.7773, 0.0011], ["Si", 0.2838, 0.4696, 0.9951], ["Si", 0.4692, 0.238, 0.9803], ["Si", 0.7454, 0.9814, 0.0026], ["Si", 0.4682, 0.7789, 0.9997], ["Si", 0.7474, 0.4874, 0.0058], ["O", 0.3793, 0.6542, 0.7194], ["Mg", 0.6004, 0.6162, 0.5215], ["Mg", 0.1973, 0.8279, 0.5927], ["O", 0.0119, 0.4891, 0.9046], ["Mg", 0.8985, 0.8259, 0.7833], ["O", 0.7798, 0.5773, 0.5428], ["O", 0.7831, 0.3153, 0.5499], ["Mg", 0.7173, 0.4623, 0.7519], ["O", 0.8937, 0.454, 0.7368], ["Ta", 0.4845, 0.1171, 0.6024], ["O", 0.533, 0.7851, 0.953], ["Mg", 0.6774, 0.7112, 0.9263], ["Ta", 0.0114, 0.824, 0.6685], ["Mg", 0.2986, 0.7942, 0.8531], ["Ta", 0.4889, 0.5449, 0.8211], ["Mg", 0.0337, 0.105, 0.6628], ["Mg", 0.3034, 0.6591, 0.6644], ["O", 0.0239, 0.2441, 0.5428], ["O", 0.8562, 0.106, 0.8273], ["Mg", 0.2967, 0.326, 0.6486], ["O", 0.5805, 0.1058, 0.7255], ["O", 0.8399, 0.9052, 0.6541], ["Mg", 0.7868, 0.6864, 0.5924], ["O", 0.1782, 0.7087, 0.8884], ["O", 0.0247, 0.9527, 0.7819], ["Mg", 0.0235, 0.0703, 0.933], ["Mg", 0.2709, 0.1747, 0.7286], ["O", 0.9657, 0.3044, 0.8283], ["O", 0.018, 0.4655, 0.5777], ["Mg", 0.2297, 0.3663, 0.8003], ["O", 0.7752, 0.4381, 0.8159], ["Mg", 0.8461, 0.5068, 0.674], ["O", 0.5377, 0.4423, 0.7686], ["O", 0.1148, 0.4832, 0.7611], ["O", 0.6641, 0.0374, 0.9641], ["O", 0.8703, 0.8686, 0.4484], ["Mg", 0.6669, 0.0451, 0.7769], ["Mg", 0.6097, 0.0805, 0.5185], ["O", 0.8058, 0.6423, 0.889], ["O", 0.3056, 0.993, 0.7282], ["Mg", 0.5481, 0.6625, 0.7332], ["O", 0.4568, 0.7023, 0.8487], ["Mg", 0.9682, 0.6372, 0.5388], ["O", 0.3243, 0.5204, 0.8072], ["O", 0.5297, 0.4447, 0.8651], ["Mg", 0.1933, 0.5315, 0.8949], ["Mg", 0.5823, 0.8251, 0.8271], ["O", 0.5855, 0.2876, 0.9505], ["Ta", 0.5334, 0.2734, 0.7373], ["Ta", 0.8088, 0.9633, 0.8654], ["Mg", 0.5024, 0.8436, 0.6111], ["Mg", 0.4763, 0.9689, 0.7069], ["O", 0.2463, 0.7889, 0.7927], ["O", 0.0235, 0.738, 0.9566], ["O", 0.2751, 0.8087, 0.4724], ["O", 0.7878, 0.0385, 0.5312], ["O", 0.9265, 0.6495, 0.7985], ["O", 0.8562, 0.0596, 0.9132], ["O", 0.176, 0.3795, 0.8619], ["Mg", 0.2502, 0.6278, 0.7608], ["O", 0.052, 0.9342, 0.6203], ["O", 0.8822, 0.6698, 0.6471], ["O", 0.3571, 0.7459, 0.6132], ["Mg", 0.7905, 0.439, 0.5009], ["O", 0.18, 0.0163, 0.9566], ["O", 0.8475, 0.8751, 0.986], ["O", 0.6976, 0.7458, 0.4796], ["O", 0.5025, 0.9741, 0.4798], ["Mg", 0.2853, 0.1397, 0.5405], ["Mg", 0.9868, 0.7024, 0.8936], ["O", 0.0352, 0.4588, 0.6733], ["Mg", 0.5265, 0.9649, 0.9263], ["Ta", 0.1724, 0.9041, 0.7552], ["O", 0.8879, 0.7773, 0.7196], ["O", 0.5123, 0.9812, 0.8026], ["Mg", 0.9573, 0.4681, 0.7991], ["O", 0.605, 0.8352, 0.7126], ["Mg", 0.4326, 0.3778, 0.5242], ["O", 0.1278, 0.7307, 0.5408], ["O", 0.8813, 0.8048, 0.5596], ["O", 0.5304, 0.4756, 0.5655], ["O", 0.8583, 0.391, 0.9845], ["O", 0.6234, 0.6548, 0.7951], ["O", 0.9369, 0.859, 0.8657], ["Mg", 0.2039, 0.7326, 0.9503], ["O", 0.5991, 0.4868, 0.4765], ["Ta", 0.9171, 0.3161, 0.5859], ["O", 0.4781, 0.1978, 0.5402], ["O", 0.6516, 0.7527, 0.6265], ["O", 0.0276, 0.0144, 0.4798], ["O", 0.8217, 0.2818, 0.4681], ["O", 0.1276, 0.7139, 0.6423], ["Mg", 0.5083, 0.2844, 0.8928], ["O", 0.2447, 0.5543, 0.9546], ["O", 0.1443, 0.6288, 0.4485], ["O", 0.4677, 0.9966, 0.6456], ["O", 0.6537, 0.1856, 0.8718], ["Mg", 0.9923, 0.6224, 0.7395], ["O", 0.0229, 0.2504, 0.9506], ["O", 0.6694, 0.2296, 0.7878], ["O", 0.3279, 0.1956, 0.604], ["O", 0.1558, 0.2425, 0.6802], ["Mg", 0.1252, 0.3908, 0.5245], ["O", 0.6665, 0.3393, 0.7063], ["Ta", 0.0288, 0.3152, 0.8867], ["O", 0.121, 0.7473, 0.7247], ["O", 0.9109, 0.1648, 0.6183], ["O", 0.2622, 0.9621, 0.5461], ["Mg", 0.775, 0.6169, 0.8296], ["O", 0.2229, 0.0381, 0.8049], ["O", 0.4027, 0.3723, 0.4541], ["Mg", 0.7286, 0.187, 0.9317], ["Mg", 0.8001, 0.8705, 0.5111], ["Mg", 0.0502, 0.118, 0.8118], ["Mg", 0.3865, 0.5764, 0.5826], ["Ta", 0.38, 0.0783, 0.8231], ["Mg", 0.268, 0.6496, 0.5114], ["Mg", 0.6523, 0.376, 0.5913], ["O", 0.6606, 0.8828, 0.886], ["Ta", 0.0389, 0.3377, 0.7177], ["Mg", 0.4104, 0.8748, 0.5194], ["O", 0.2798, 0.4815, 0.5331], ["O", 0.7039, 0.6056, 0.7044], ["Mg", 0.884, 0.9679, 0.5924], ["Ta", 0.7373, 0.7708, 0.6801], ["O", 0.1286, 0.244, 0.7642], ["O", 0.075, 0.962, 0.7003], ["O", 0.3711, 0.2025, 0.8644], ["O", 0.099, 0.1476, 0.8812], ["O", 0.4394, 0.6993, 0.5311], ["O", 0.9187, 0.222, 0.7029], ["Mg", 0.7627, 0.2371, 0.6656], ["O", 0.8369, 0.3188, 0.8954], ["O", 0.4261, 0.1256, 0.9451], ["O", 0.8023, 0.3908, 0.6295], ["O", 0.3614, 0.3515, 0.9758], ["O", 0.3665, 0.961, 0.8745], ["Ta", 0.7714, 0.2646, 0.8353], ["O", 0.6153, 0.2138, 0.6215], ["O", 0.3922, 0.2149, 0.7794], ["O", 0.7093, 0.5614, 0.9627], ["O", 0.2854, 0.4988, 0.6319], ["Mg", 0.9094, 0.1514, 0.5054], ["Mg", 0.8321, 0.488, 0.9218], ["Mg", 0.2796, 0.0983, 0.9089], ["O", 0.6381, 0.1312, 0.4487], ["Mg", 0.1105, 0.5391, 0.625], ["O", 0.9866, 0.495, 0.4877], ["O", 0.2358, 0.2463, 0.4906], ["O", 0.3319, 0.8503, 0.985], ["Mg", 0.1412, 0.8901, 0.5083], ["O", 0.4022, 0.2813, 0.6982], ["O", 0.5309, 0.9751, 0.5666], ["O", 0.7473, 0.902, 0.8061]]}, "definitions": "The barrier for holes is the channel's valence edge less the insulator's, and that for electrons is the insulator's conduction edge less the channel's. By our own rule, the glass's valence edge passes over one filled level for every 20 anions, which in oxides usually puts it 0.2 to 0.7 eV under the highest, and with nitrogen can put it further. Its conduction edge passes over up to as many empty levels that are spread over fewer than ten atoms.", "run_times": ["r²SCAN and HSE06 on the channel's crystal in our DFT code (8 atoms): 26 s on 16 vCPUs (Intel Xeon).", "melt, quench and vibrations of the glass with PET-MAD, 6 runs (115 atoms): 1,229 to 3,295 s each on 4 vCPUs (AMD EPYC, Intel Xeon).", "r²SCAN relaxation of the glass in our DFT code, 6 runs (115 atoms): 214 to 335 s each on 16 vCPUs (AMD EPYC, Intel Xeon).", "levels of the glass in our DFT code, once with HSE06 and twice with dielectric-dependent PBE0, 6 runs (115 atoms): 270 to 458 s each on 16 vCPUs (AMD EPYC, Intel Xeon).", "melt and quench of the insulator on the channel with PET-MAD, 10 runs (242 atoms): 735 to 1,507 s each on 16 vCPUs (AMD EPYC, Intel Xeon).", "r²SCAN relaxation of the stack in our DFT code, 10 runs (242 atoms): 134 to 417 s each on 16 vCPUs (AMD EPYC, Intel Xeon)."]}